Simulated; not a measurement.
{"formula": "Zr2O(PO4)2", "space_group": "C2/m", "property": "Seebeck coefficient against doping and temperature", "of": {"carriers": "electrons"}, "method": {"name": "Boltzmann equation at a constant relaxation time, on r²SCAN's bands with spin–orbit coupling", "program": "The DFT code and BoltzTraP2 26.3.1", "known_error": "In our only tests with gaps over 1 eV in r²SCAN, on three oxides and TiCoSb, whose gaps reach 2.2 eV, it fell short of all 14 measured coefficients, typically by a third."}, "notes": ["BoltzTraP2 interpolated the bands from 150 k-points that symmetry leaves distinct, and misses further points near the edges by about 1 meV.", "Each mass is that of one parabolic band with as many electrons and the same conductivity or Seebeck coefficient.", "While one sign of carrier conducts, the coefficient depends on how the relaxation time changes with energy, and not on its length. The second set of values has scattering in proportion to the density of states, which in doped crystals missed measurements by more, nearly always falling short, and sometimes had the wrong sign.", "The highest power factor is sought among the dopings of 10¹⁷ to 10²¹ per cm³ that give the coefficient the carriers' own sign, and leave the Fermi level within 0.5 eV of the gap.", "Doping only moves the Fermi level in the static crystal's bands, which is crude at 10²¹ per cm³. Phonon drag and polarons are left out, and whether the crystal can be so doped or so heated isn't calculated.", "The remaining notes are on the crystal's structure and ground state.", "The gap in r²SCAN is typically 20 to 30% too narrow, by our tests."], "caution": "Some of these results are doubtful; see the notes after them.", "structure": {"cell": {"a": 13.786, "b": 6.624, "c": 10.148, "beta": 131.63}, "sites": [["Zr", "4i", 0.0569, 0, 0.4021], ["Zr", "4i", 0.3157, 0, 0.8643], ["P", "4i", 0.1702, 0, 0.0422], ["P", "4i", 0.4072, 0, 0.6648], ["O", "4i", 0.0341, 0, 0.8576], ["O", "4i", 0.1138, 0, 0.656], ["O", "4i", 0.2673, 0, 0.5972], ["O", "4i", 0.2727, 0, 0.0243], ["O", "4i", 0.4842, 0, 0.8661], ["O", "8j", 0.0701, 0.3116, 0.3953], ["O", "8j", 0.1851, 0.1892, 0.1409]], "relaxed_in": "r²SCAN", "starting_structure": "a calculated one from the Materials Project"}, "values": {"net_doping_per_cm3": [1e+18, 1e+19, 1e+20, 1e+21], "seebeck_coefficient_microvolt_per_K": {"300 K": [-646, -448, -250, -62], "600 K": [-707, -508, -310, -118], "900 K": [-753, -554, -356, -164]}, "seebeck_coefficient_with_scattering_by_density_of_states_microvolt_per_K": {"300 K": [-619, -421, -226, -35], "600 K": [-676, -477, -279, -78], "900 K": [-714, -516, -318, -119]}, "seebeck_coefficient_by_axis_microvolt_per_K": {"best conducting": {"300 K": [-646, -448, -250, -55], "600 K": [-699, -500, -302, -104], "900 K": [-737, -538, -340, -177]}, "second": {"300 K": [-648, -450, -252, -68], "600 K": [-712, -514, -316, -125], "900 K": [-762, -564, -366, -144]}, "third": {"300 K": [-628, -430, -237, -105], "600 K": [-764, -566, -372, -207], "900 K": [-829, -631, -434, -244]}}, "conductivity_over_relaxation_time_1e18_per_ohm_m_s": {"300 K": [0.014, 0.14, 1.4, 11], "600 K": [0.01, 0.1, 0.99, 7.8], "900 K": [0.007, 0.07, 0.69, 5.7]}, "conductivity_over_relaxation_time_by_axis_1e18_per_ohm_m_s": {"best conducting": {"300 K": [0.022, 0.22, 2.2, 17], "600 K": [0.016, 0.16, 1.5, 12], "900 K": [0.01, 0.1, 1.0, 8.1]}, "second": {"300 K": [0.018, 0.18, 1.8, 14], "600 K": [0.014, 0.14, 1.3, 11], "900 K": [0.0097, 0.097, 0.95, 8.1]}, "third": {"300 K": [0.0011, 0.011, 0.1, 0.79], "600 K": [0.00094, 0.0094, 0.093, 0.9], "900 K": [0.00091, 0.0091, 0.09, 0.9]}}, "fermi_level_above_the_conduction_band_bottom_eV": {"300 K": [-0.14, -0.08, -0.01, 0.09], "600 K": [-0.33, -0.21, -0.09, 0.06], "900 K": [-0.54, -0.37, -0.19, 0.01]}, "conductivity_mass_in_electron_masses": {"300 K": [2.0, 2.0, 2.1, 2.6], "600 K": [2.8, 2.8, 2.9, 3.6], "900 K": [4.0, 4.0, 4.1, 4.9]}, "seebeck_mass_in_electron_masses": {"300 K": [3.3, 3.3, 3.2, 2.1], "600 K": [2.6, 2.6, 2.6, 2.2], "900 K": [2.5, 2.5, 2.5, 2.3]}, "highest_power_factor_over_relaxation_time_1e10_W_per_m_K2_s": {"300 K": 9.8, "600 K": 14, "900 K": 16}, "doping_at_that_power_factor_per_cm3": {"300 K": 2e+20, "600 K": 4e+20, "900 K": 7e+20}, "seebeck_coefficient_at_that_power_factor_microvolt_per_K": {"300 K": -176, "600 K": -186, "900 K": -189}, "gap_of_these_bands_eV": 4.88}, "ground_state": {"method": "r²SCAN", "program": "dft", "energy_above_hull_meV_per_atom": 0, "magnetic_order": "none"}, "notes_on_the_results": {"notes": ["The bands have a gap of 4.88 eV, against a gap of 4.88 eV without spin–orbit coupling.", "Within 0.3 eV of their bottom, the conduction bands have minima at a point near k = (1, 0.44, −0.5) (2 valleys) and at a point near k = (1, 0.31, −0.5) (2 valleys, 0.21 eV higher). Here k is in the reciprocal axes of the conventional cell. Valleys with a barrier of under 15 meV between them count as one.", "The values without an axis are for grains of all orientations side by side. In so low a symmetry the axes are the conductivity's principal ones, which are found anew at each doping and temperature. It can conduct under 5% as well along the third as it does at best, so the coefficient there is of little use."]}, "run_times": {"this_property": ["r²SCAN+SOC single point with band energies, 2 runs (26 atoms, 36 k-points): 28 s (bands at 35 k-points) and 1.9 min (bands at 155 k-points) on 16 vCPUs (AMD EPYC).", "BoltzTraP2, band interpolation and Boltzmann transport (26 atoms, 22 bands, 150 irreducible k-points): 6 s on 4 vCPUs (Intel Xeon).", "BoltzTraP2, band interpolation and search for valleys (26 atoms, 22 bands, 150 irreducible k-points): 2 s on 4 vCPUs (Intel Xeon).", "Together these used 38 vCPU-minutes."]}}